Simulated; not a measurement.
{"formula": "MgGa2SiAs4", "space_group": "I-42m", "property": "point defect", "of": {"defect": "V on Mg's site"}, "method": {"name": "HSE06 supercell at one k-point, with the atoms held where r²SCAN left them after a search in PBEsol, and corrected for its size", "program": "VASP 6.6.1, with our DFT code for the band gap and the permittivities, and pydefect 0.10.1 for the correction", "known_error": "Twelve levels of V to Ni in five semiconductors, none an oxide or halide, lay 0.2 eV too near the valence band on average and up to 0.75."}, "notes": ["VASP then ran HSE06 on five of the defect's structures and on the perfect cell, with the atoms held. Those are the states that were stable in r²SCAN or might become so, with any other spin that lay lowest in PBEsol but that neither of the two could hold, and the hybrid hasn't tested any other charge. The valence-band top is the perfect cell's highest level, moved by r²SCAN's step from its k-point to the true top, and the gap of 1.6 eV is HSE06's by our DFT code.", "Where V has a partly filled d or f shell, its levels are less sure, since its structures and spins come from semilocal functionals, and a hybrid too can misplace such a shell.", "Only the nearest neighbours are listed, so longer bonds may be left out.", "The remaining notes are on the crystal's structure and ground state.", "The gap in r²SCAN is typically 20 to 30% too narrow, by our tests."], "structure": {"cell": {"a": 5.769, "c": 11.111}, "sites": [["Mg", "2a", 0, 0, 0], ["Ga", "4d", 0, 0.5, 0.25], ["Si", "2b", 0, 0, 0.5], ["As", "8i", 0.2341, 0.2341, 0.3751]], "relaxed_in": "r²SCAN", "starting_structure": "a calculated one from the Alexandria database"}, "values": {"host_band_gap_eV": 1.55, "stable_charges": [1, 0], "transition_levels": [{"charges": "+1/0", "above_valence_band_eV": 0.76, "below_conduction_band_eV": 0.79}]}, "ground_state": {"method": "r²SCAN", "program": "our DFT code", "energy_above_hull_meV_per_atom": 14, "magnetic_order": "none"}, "notes_on_the_results": {"notes": ["Charges from +3 to −3 were calculated, in a supercell of 48 atoms whose images lie 10.7 Å apart. There, at one mean-value k-point, away from Γ, VASP relaxed 35 defect structures with PBEsol, and then, with r²SCAN, the best at each charge that the defect held. A relaxation stops, often at its first step in the second functional, once it is predicted to gain under 4 meV more in the first or 8 meV in the second, and that gain is counted. One that runs out of steps may have up to 50 meV left. The size correction (after Kumagai and Oba) uses a static permittivity of 12.5.", "As the Fermi level rises through the gap, the defect's charge goes from +1 to 0. (+1/0) lies 0.76 eV above the valence-band top and 0.79 eV below the conduction-band bottom. No negative state was found to be stable in the gap (though the crossing (0/−1) lies only 0.45 eV inside the conduction band).", "Counting from the valence-band top, the study from r²SCAN's energies, in the same gap, has (+1/0) at 0.88 eV.", "At a charge of +1, with two unpaired electrons and 88% of the atoms' spin on one V, it has 4 As at 2.50 Å, where Mg had 4 As at 2.58 Å. At a charge of 0, with three unpaired electrons and 91% of the atoms' spin on one V, it has 4 As at 2.50 to 2.54 Å, where Mg had 4 As at 2.58 Å.", "In HSE06 some of the charge is in a band at a charge of +3, so that state is left out."]}, "run_times": {"this_property": ["Our DFT code, r²SCAN single point (8 atoms, 75 k-points): 7 s on 4 vCPUs (AMD EPYC).", "Our DFT code, HSE06 single point with band energies (8 atoms, 75 k-points, bands at 2 k-points): 46 s on 16 vCPUs (AMD EPYC).", "Our DFT code, r²SCAN single point with band energies (8 atoms, 5×5×5 k-mesh, bands at 4 k-points): 8 s on 4 vCPUs (AMD EPYC).", "Our DFT code, r²SCAN DFPT Γ-point phonons, permittivity and Born charges with their ground state (8 atoms, 147 k-points, 8×8×8 k-mesh for the density and further k-points of its own for the field's response): 46 s on 16 vCPUs (AMD EPYC).", "pydefect, finite-size charge corrections, 42 runs: 2 to 3 s each on 4 vCPUs (AMD EPYC), summing to 85 s.", "Its runs, timed or not, include those on the perfect crystal, and the semilocal search for the defect's structures."]}}